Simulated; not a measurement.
{"formula": "V2CrPd8", "space_group": "C2/m", "property": "magnetic ground state among collinear orders", "method": {"name": "r²SCAN", "program": "dft", "known_error": "On metals of V to Ni other than oxides and halides in our tests, it told rightly whether a magnet has a net moment or is an antiferromagnet in 82 of 96, made strong magnets' net moments 14% too large on average, and gave moments to 13 of 22 that have no magnetic order. Its competing phases and elements may have used any of our builds. Put on one zero, their energies agreed within 0.13 meV per atom in nine of ten, but about one magnetic run in fifty ended in another state."}, "notes": ["The moments are spins alone, and a site's is that within a sphere whose radius is about 0.4 of its atom's shortest bond.", "A label such as Pd2 counts that element's sites, in the structure's order.", "Moments that are too large can reverse the polarisation's sign, as they do in iron.", "r²SCAN puts the magnetic metals Cr, Fe and Co too low in energy beside many of their compounds, so one that has been made can seem unstable, most of all where that element is among its competing phases.", "In our tests r²SCAN made most magnetic metals' net moments too large, a few by over half. A weak moment can be several times too large, and even a large one may not be real."], "caution": "Some of these results are doubtful; see the notes after them.", "values": {"magnetic_order": "ferrimagnetic", "kind_of_order_is_decided_in_this_method": false, "net_moment_μB_per_formula_unit": 0.17, "magnetisation_T": 0.012, "site_moments_μB": {"V": -1.54, "Cr": 3.4, "Pd2": 0.05}, "spin_polarisation_at_fermi_level_percent": -22, "list_of_orders": [{"order": "the ground state's order (spins opposed in none of the V–V pairs at 2.85 Å, all of the Cr–V pairs at 3.84 Å, none of the V–V pairs at 4.67 Å and none at 6.03 Å)", "energy_meV_per_magnetic_atom": -50}, {"order": "spins opposed in half of the V–V pairs at 2.85 Å, all of the Cr–V pairs at 3.84 Å, half of the V–V pairs at 4.67 Å and all at 6.03 Å", "energy_meV_per_magnetic_atom": -48}, {"order": "spins opposed in half of the V–V pairs at 2.85 Å, all of the Cr–V pairs at 3.84 Å, half of the V–V pairs at 4.67 Å and none at 6.03 Å", "energy_meV_per_magnetic_atom": -41}, {"order": "spins opposed in all of the V–V pairs at 2.85 Å, none of the Cr–V pairs at 3.84 Å, all of the V–V pairs at 4.67 Å and none at 6.03 Å", "energy_meV_per_magnetic_atom": -8.8}, {"order": "parallel spins", "energy_meV_per_magnetic_atom": 0}]}, "structure": {"cell": {"a": 13.849, "b": 3.936, "c": 6.169, "beta": 106.55}, "sites": [["V", "4i", 0.2754, 0, 0.3532], ["Cr", "2a", 0, 0, 0], ["Pd", "4i", 0.0985, 0, 0.4575], ["Pd", "4i", 0.1808, 0, 0.9169], ["Pd", "4i", 0.3562, 0, 0.8007], ["Pd", "4i", 0.4543, 0, 0.2705]], "relaxed_in": "r²SCAN", "starting_structure": "a calculated one from the Alexandria database"}, "ground_state": {"method": "r²SCAN", "program": "dft", "energy_above_hull_meV_per_atom": 19}, "notes_on_the_results": {"notes": ["Another order lies about as low in the rougher runs, and the net moment is small, so the kind of order isn't decided.", "By their coarse meshes of k-points, the list's energies can be several meV off.", "The polarisation is averaged over about 0.1 eV, and is negative since it favours the minority spin.", "Spins are parallel out to 2.89 Å, and opposed in all of the Cr–V pairs at 3.82 Å and in none of the Cr–Cr pairs at 3.94 Å.", "This is the lowest state found from 13 collinear starts. The list's distances and energies, per V or Cr atom, are from rougher runs with fewer k-points, on the structure relaxed from parallel spins. With the two compared states relaxed and with the full k-points, this state lies 54 meV per V or Cr atom below parallel spins. The list leaves out further states, from −34 up."]}}